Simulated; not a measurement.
{"series": "Responses to fields and strains: Hf0.5Zr0.5O2 with n Ba on cation sites and n anion vacancies, in a cell of 32 formula units, as a (001) film at -2% strain", "what_changes": "the number n", "about": "These values are gathered from the members' own records, and the series may have further members that aren't given here. A pair of members is compared in the methods that have both. The methods disagree on it if two put it in opposite orders, each by more than any stated margin, and it's otherwise too close to tell if one is within that margin. Signs are counted likewise. A percentage is null where the mean size is within the margin. Agreement between methods doesn't show that they're right.", "quantities": [{"quantity": "the polar phase's static permittivity normal to the film", "methods_and_checks": ["DFT, for one domain at 0 K, from structures that the learned potential PET-MAD proposed. Each functional has its own relaxations. Against measurements, the static permittivity of stress-free cells in r²SCAN+rVV10 had errors of −31 to +145% (8 values) in HfO2 and its alloys and −11 to +27% (6 values) in ZrO2 and its alloys."], "members": [{"member": "n = 0 (Hf16Zr16O64)", "r²SCAN+rVV10": 22.9, "r²SCAN": 23.4, "PBEsol": 23.7, "LDA": 22.4}, {"member": "n = 1 (Zr16Hf15BaO63)", "r²SCAN+rVV10": 24.3, "r²SCAN": 24.7, "PBEsol": 25.1, "LDA": 24.1}, {"member": "n = 2 (Hf15Zr15Ba2O62)", "r²SCAN+rVV10": 25.5, "r²SCAN": 25.9, "PBEsol": 26.3, "LDA": 25.2}], "agreement": {"margin": 0.3, "all methods": {"on_each_member's_sign": {"agree": 3, "disagree": 0}, "on_each_pair's_order": {"agree": 3, "disagree": 0}}, "r²SCAN against r²SCAN+rVV10": {"on_each_member's_sign": {"agree": 3, "disagree": 0}, "on_each_pair's_order": {"agree": 3, "disagree": 0}, "mean_difference": 0.433, "mean_absolute_difference_as_percent_of_the_mean_size": 1.8, "mean_absolute_difference_in_changes_between_members_as_percent_of_their_mean_size": 3.8}, "PBEsol against r²SCAN+rVV10": {"on_each_member's_sign": {"agree": 3, "disagree": 0}, "on_each_pair's_order": {"agree": 3, "disagree": 0}, "mean_difference": 0.8, "mean_absolute_difference_as_percent_of_the_mean_size": 3.3, "mean_absolute_difference_in_changes_between_members_as_percent_of_their_mean_size": 0.0}, "LDA against r²SCAN+rVV10": {"on_each_member's_sign": {"agree": 3, "disagree": 0}, "on_each_pair's_order": {"agree": 3, "disagree": 0}, "mean_difference": -0.333, "mean_absolute_difference_as_percent_of_the_mean_size": 1.4, "mean_absolute_difference_in_changes_between_members_as_percent_of_their_mean_size": 11.5}}}, {"quantity": "the polar phase's e33, in C/m²", "methods_and_checks": ["DFT, for one domain at 0 K, from structures that the learned potential PET-MAD proposed. Each functional has its own relaxations. Signs are for an axis along the polarisation, as counted from the fluorite structure. This quantity wasn't checked against measurements in HfO2 or ZrO2."], "members": [{"member": "n = 0 (Hf16Zr16O64)", "r²SCAN+rVV10": -0.9, "r²SCAN": -0.71, "PBEsol": -0.82, "LDA": -1.05}, {"member": "n = 1 (Zr16Hf15BaO63)", "r²SCAN+rVV10": -0.98, "r²SCAN": -0.75, "PBEsol": -0.91, "LDA": -1.21}, {"member": "n = 2 (Hf15Zr15Ba2O62)", "r²SCAN": -0.81, "PBEsol": -1.01, "LDA": -1.35}]}, {"quantity": "the polar phase's d33 with its plane clamped, in pm/V", "methods_and_checks": ["DFT, for one domain at 0 K, from structures that the learned potential PET-MAD proposed. Each functional has its own relaxations. Signs are for an axis along the polarisation, as counted from the fluorite structure. This quantity wasn't checked against measurements in HfO2 or ZrO2."], "members": [{"member": "n = 0 (Hf16Zr16O64)", "r²SCAN+rVV10": -2.13, "r²SCAN": -1.66, "PBEsol": -2.01, "LDA": -2.47}, {"member": "n = 1 (Zr16Hf15BaO63)", "r²SCAN+rVV10": -2.55, "r²SCAN": -1.94, "PBEsol": -2.43, "LDA": -3.14}, {"member": "n = 2 (Hf15Zr15Ba2O62)", "r²SCAN": -2.37, "LDA": -3.91}]}, {"quantity": "the tetragonal phase's static permittivity normal to the film, with its fourfold axis along the film's normal", "methods_and_checks": ["DFT, for one domain at 0 K, from structures that the learned potential PET-MAD proposed. Each functional has its own relaxations. Against measurements, the static permittivity of stress-free cells in r²SCAN+rVV10 had errors of −31 to +145% (8 values) in HfO2 and its alloys and −11 to +27% (6 values) in ZrO2 and its alloys."], "members": [{"member": "n = 0 (Hf16Zr16O64)", "r²SCAN+rVV10": 17.3, "r²SCAN": 17.2, "PBEsol": 18.5, "LDA": 18.8}, {"member": "n = 1 (Zr16Hf15BaO63)", "note": "In every method the tetragonal cell has distorted with the cell's own period, and only 52 to 66% of the Hf and Zr that could have eight bonds keep them. That can halve its permittivity.", "r²SCAN+rVV10": 25.8, "r²SCAN": 24.3, "PBEsol": 26.8, "LDA": 27.2}, {"member": "n = 2 (Hf15Zr15Ba2O62)", "note": "In every method the tetragonal cell has distorted with the cell's own period, and only 36% of the Hf and Zr that could have eight bonds keep them. That can halve its permittivity.", "r²SCAN+rVV10": 23.4, "r²SCAN": 23.5, "PBEsol": 24.9, "LDA": 24.2}], "agreement": {"margin": 0.2, "all methods": {"on_each_member's_sign": {"agree": 3, "disagree": 0}, "on_each_pair's_order": {"agree": 3, "disagree": 0}}, "r²SCAN against r²SCAN+rVV10": {"on_each_member's_sign": {"agree": 3, "disagree": 0}, "on_each_pair's_order": {"agree": 3, "disagree": 0}, "mean_difference": -0.5, "mean_absolute_difference_as_percent_of_the_mean_size": 2.6, "mean_absolute_difference_in_changes_between_members_as_percent_of_their_mean_size": 18.8}, "PBEsol against r²SCAN+rVV10": {"on_each_member's_sign": {"agree": 3, "disagree": 0}, "on_each_pair's_order": {"agree": 3, "disagree": 0}, "mean_difference": 1.23, "mean_absolute_difference_as_percent_of_the_mean_size": 5.6, "mean_absolute_difference_in_changes_between_members_as_percent_of_their_mean_size": 5.9}, "LDA against r²SCAN+rVV10": {"on_each_member's_sign": {"agree": 3, "disagree": 0}, "on_each_pair's_order": {"agree": 3, "disagree": 0}, "mean_difference": 1.23, "mean_absolute_difference_as_percent_of_the_mean_size": 5.6, "mean_absolute_difference_in_changes_between_members_as_percent_of_their_mean_size": 8.2}}}, {"quantity": "the monoclinic phase's static permittivity normal to the film, with its long axis (when stress-free) along the film's normal and its twofold axis in the film's plane", "methods_and_checks": ["DFT, for one domain at 0 K, from structures that the learned potential PET-MAD proposed. Each functional has its own relaxations. Against measurements, the static permittivity of stress-free cells in r²SCAN+rVV10 had errors of −31 to +145% (8 values) in HfO2 and its alloys and −11 to +27% (6 values) in ZrO2 and its alloys."], "members": [{"member": "n = 0 (Hf16Zr16O64)", "r²SCAN+rVV10": 15.1, "r²SCAN": 15.4, "PBEsol": 15.6, "LDA": 14.9}, {"member": "n = 1 (Zr16Hf15BaO63)", "r²SCAN+rVV10": 15.8, "r²SCAN": 16.1, "PBEsol": 16.3, "LDA": 15.5}, {"member": "n = 2 (Hf15Zr15Ba2O62)", "r²SCAN+rVV10": 16.4, "r²SCAN": 16.6, "PBEsol": 16.8, "LDA": 16.0}], "agreement": {"margin": 0.2, "all methods": {"on_each_member's_sign": {"agree": 3, "disagree": 0}, "on_each_pair's_order": {"agree": 3, "disagree": 0}}, "r²SCAN against r²SCAN+rVV10": {"on_each_member's_sign": {"agree": 3, "disagree": 0}, "on_each_pair's_order": {"agree": 3, "disagree": 0}, "mean_difference": 0.267, "mean_absolute_difference_as_percent_of_the_mean_size": 1.7, "mean_absolute_difference_in_changes_between_members_as_percent_of_their_mean_size": 7.7}, "PBEsol against r²SCAN+rVV10": {"on_each_member's_sign": {"agree": 3, "disagree": 0}, "on_each_pair's_order": {"agree": 3, "disagree": 0}, "mean_difference": 0.467, "mean_absolute_difference_as_percent_of_the_mean_size": 3.0, "mean_absolute_difference_in_changes_between_members_as_percent_of_their_mean_size": 7.7}, "LDA against r²SCAN+rVV10": {"on_each_member's_sign": {"agree": 3, "disagree": 0}, "on_each_pair's_order": {"agree": 3, "disagree": 0}, "mean_difference": -0.3, "mean_absolute_difference_as_percent_of_the_mean_size": 1.9, "mean_absolute_difference_in_changes_between_members_as_percent_of_their_mean_size": 15.4}}}]}